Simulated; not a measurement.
{"formula": "Ag3WO3F3", "space_group": "R3", "property": "relaxed structure and formation energy", "method": {"name": "r²SCAN", "program": "dft", "known_error": "On oxides and halides in our tests, it missed measured formation enthalpies by 0.07 eV per atom and volumes by 1% on average. Its competing phases and elements may have used any of our builds. Put on one zero, their energies agreed within 0.13 meV per atom in nine of ten, but about one magnetic run in fifty ended in another state."}, "notes": ["The values with spin–orbit coupling rest on a further run, with no atom moved. All the others leave it out.", "The hull is built from a list of measured and predicted phases of these elements, in the same method. Most of those were relaxed by a learned potential and then loosely by DFT, which in a few left the potential's cell as it was.", "In our tests the cohesive energies of 22 transition metals missed by 0.4 eV per atom on average, and a compound carries its elements' errors in proportion.", "A label such as Ag1 counts that element's sites, in the structure's order.", "The formation energy is relative to fcc Ag, bcc W, O₂ molecules and F₂ molecules.", "Our list of phases has no other structure of this formula, so none was compared.", "r²SCAN puts Cu's and Ag's filled d levels too high, so such a compound's gap is typically 0.8 to 1.5 eV too narrow, and can close."], "caution": "Some of these results are doubtful; see the notes after them.", "structure": {"cell": {"a": 5.949, "c": 13.728}, "sites": [["Ag", "3a", 0, 0, 0], ["Ag", "3a", 0, 0, 0.2253], ["Ag", "3a", 0, 0, 0.4865], ["W", "3a", 0, 0, 0.7554], ["O", "9b", 0.0261, 0.2817, 0.8123], ["F", "9b", 0.0957, 0.6925, 0.3183]], "relaxed_in": "r²SCAN", "before_relaxation": {"source": "a calculated one, made by putting other elements into a structure from the Materials Project or the Crystallography Open Database and relaxing it with the learned potential PET-OMat", "space_group": "R3", "cell": {"a": 5.929, "c": 15.196}, "sites": [["Ag", "3a", 0, 0, 0], ["Ag", "3a", 0, 0, 0.1971], ["Ag", "3a", 0, 0, 0.4707], ["W", "3a", 0, 0, 0.7223], ["O", "9b", 0.0292, 0.2886, 0.7772], ["F", "9b", 0.0956, 0.7, 0.2948]]}}, "values": {"formation_energy_eV_per_atom": -1.651, "energy_above_hull_meV_per_atom": 0, "cohesive_energy_eV_per_atom": 4.42, "band_gap_eV": 1.95, "gap_is_direct": false, "least_direct_gap_eV": 2.36, "density_g_per_cm3": 7.25, "volume_Å3_per_atom": 14.02, "magnetic_order": "none", "formation_energy_with_spin_orbit_eV_per_atom": -1.642, "band_gap_with_spin_orbit_eV": 1.88, "least_direct_gap_with_spin_orbit_eV": 2.25, "dimensions_of_bonding": 3, "is_polar": true, "nearest_neighbours_Å": {"W–O": 1.78, "W–F": 2.07, "Ag–O": 2.31, "Ag–F": 2.38}, "neighbours": {"Ag1": "3 F at 2.38 Å, 6 O (3 at 2.90 and 3 at 3.03 Å) and 1 Ag at 3.09 Å", "Ag2": "3 O at 2.37 Å, 3 F at 2.52 Å and 1 Ag at 3.09 Å [AgO₃F₃ octahedron, angles 80 to 100°]", "Ag3": "3 O at 2.31 Å and 3 F at 2.72 Å [3 more F at 3.17 Å]", "W": "3 O at 1.78 Å and 3 F at 2.07 Å [WO₃F₃ octahedron, uneven bonds, angles 78 to 102°]", "O": "1 W at 1.78 Å and 3 Ag (1 at 2.31, 1 at 2.37 and 1 at 2.90 Å)", "F": "1 W at 2.07 Å and 3 Ag (1 at 2.38, 1 at 2.52 and 1 at 2.72 Å)"}, "shortest_distances_of_other_pairs_Å": {"Ag–W": 3.36}, "lowest_mixture_of_other_formulas": [{"formula": "Ag2WO2F4", "space_group": "Pbcn", "share_of_atoms": 0.45, "formation_energy_eV_per_atom": -2.003, "structure_is_by_analogy": true}, {"formula": "Ag2W2O7", "space_group": "P-1", "share_of_atoms": 0.275, "formation_energy_eV_per_atom": -1.746, "structure_is_from": "the Materials Project"}, {"formula": "Ag5F4", "space_group": "C2/m", "share_of_atoms": 0.225, "formation_energy_eV_per_atom": -1.064, "structure_is_from": "our own calculations"}, {"formula": "AgO", "space_group": "P2_1/c", "share_of_atoms": 0.05, "formation_energy_eV_per_atom": -0.156, "structure_is_from": "the Materials Project"}], "energy_above_that_mixture_meV_per_atom": -22}, "notes_on_the_results": {"notes": ["DFT reaches this structure both by itself and after a learned potential has taken the relaxation's first steps. Its relaxation looked for no distortion of lower symmetry, except any that an order of spins or orbitals brings. A separate calculation of its harmonic phonons, in the same method, gave an imaginary mode. That may mean that the crystal would distort at 0 K. These values are for the structure as given.", "The crystal's relaxation moved far from the starting structure.", "Through its 6 O and 3 F, Ag1 shares faces with 1 Ag and 1 W, edges with 6 Ag and 3 W, and corners with 9 Ag. Through its 3 O and 3 F, Ag2 shares a face with 1 Ag, edges with 6 Ag, and corners with 6 W. Through its 3 O and 3 F, Ag3 shares a face with 1 W, edges with 6 Ag, and corners with 3 Ag (Ag–O–Ag 101°) and 3 W. Through its 3 O and 3 F, W shares faces with 2 Ag, edges with 3 Ag, and corners with 9 Ag.", "No moments survive from a start with parallel spins.", "The band gap is indirect, from a point near k = (0.36, 0.32, 0.31) to Γ. The least direct gap lies at Γ. Here k is in the reciprocal axes of the conventional cell."]}, "run_times": {"relaxation_and_ground_state": ["r²SCAN single point, 4 runs (10 atoms): from 8 s (50 k-points) to 16 s (7×7×7 k-mesh) on 4 vCPUs (AMD EPYC), summing to 47 s.", "r²SCAN relaxation, 3 runs (10 atoms): from 10 s (50 k-points, 2 steps) to 16 s (4×4×4 k-mesh, 10 steps) on 4 vCPUs (AMD EPYC), summing to 37 s.", "r²SCAN single point with band energies, 3 runs (10 atoms, 4×4×4 k-mesh): from 9 s (bands at 18 k-points) to 17 s (bands at 81 k-points) on 4 vCPUs (AMD EPYC), summing to 35 s.", "r²SCAN+SOC single point with band energies (10 atoms, 50 k-points, bands at 11 k-points): 18 s on 4 vCPUs (AMD EPYC).", "Together these used 9.1 vCPU-minutes."]}}